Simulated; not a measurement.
{"formula": "K6SrI8", "space_group": "Fm-3m", "property": "electric field gradients and quadrupole couplings", "method": {"name": "r²SCAN+rVV10", "program": "dft", "known_error": "In our tests on 74 crystals, 83 quadrupole couplings of various elements lay typically 10% from the measured ones, and within 25% four times in five, though small ones can be far off."}, "notes": ["The gradients are for atoms at rest. Vzz is the tensor's principal value of largest size. A coupling is the size of eQVzz/h, for the isotope's tabulated quadrupole moment Q (Stone, IAEA, INDC(NDS)-0833, 2021). A site's number counts its element's sites in the structure's order.", "Spin–orbit coupling is left out, which can move the gradients at and beside I. In our tests it moved some heavy elements' by next to nothing, and Bi's in Bi₂Se₃ by over half.", "The remaining notes are on the crystal's structure and ground state.", "The gap of a halide in r²SCAN+rVV10 is typically 25 to 35% too narrow, by our tests.", "With spin–orbit coupling a gap in r²SCAN+rVV10 is usually too narrow, so it needn't be nearer the real one than the gap without."], "values": {"sites": {"K": {"Vzz_1e21_V_per_m2": 0.27, "asymmetry": 0.63, "isotope": "39K", "quadrupole_coupling_size_MHz": 0.399, "highest_NQR_line_MHz": 0.213}, "Sr": {"Vzz_1e21_V_per_m2": 0.0}, "I1": {"Vzz_1e21_V_per_m2": 0.0}, "I2": {"Vzz_1e21_V_per_m2": 1.98, "asymmetry": 0.0, "Vzz_axis": "along ⟨100⟩ (towards a neighbouring Sr)", "isotope": "127I", "quadrupole_coupling_size_MHz": 32.9, "highest_NQR_line_MHz": 9.88}}}, "structure": {"cell": {"a": 13.969}, "sites": [["K", "24d", 0, 0.25, 0.25], ["Sr", "4a", 0, 0, 0], ["I", "8c", 0.25, 0.25, 0.25], ["I", "24e", 0.2358, 0, 0]], "relaxed_in": "r²SCAN+rVV10", "starting_structure": "a calculated one from the Alexandria database"}, "ground_state": {"method": "r²SCAN+rVV10", "program": "dft", "energy_above_hull_meV_per_atom": 9, "magnetic_order": "none"}, "notes_on_the_results": {"notes": ["By Löwdin's projections, I2's p orbital along the axis of Vzz holds 1.86 electrons, and the two across it 1.89 each on average. These counts move charge from anions to cations, so they compare only between sites with like neighbours, and to about 0.03 electron. In our tests an imbalance of under 0.2 electron followed the gradient poorly."]}, "run_times": {"this_property": ["r²SCAN+rVV10 single point with electric field gradients (15 atoms, 4×4×4 k-mesh): 25 s on 4 vCPUs (Intel Xeon).", "r²SCAN+rVV10 single point (15 atoms, 4×4×4 k-mesh): 37 s on 4 vCPUs (Intel Xeon).", "Together these used 4.1 vCPU-minutes."]}}